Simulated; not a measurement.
{"formula": "Ba2YS3", "space_group": "P-3m1", "property": "optical response and colour of a metal", "method": {"name": "r²SCAN+rVV10", "program": "dft", "known_error": "In our tests on 21 metals, its reflectance near 633 nm missed the measured one by 4 percentage points in the median, but by 19 to 28 in copper, TiN and AuAl₂, and in an earlier test by 38 in VN."}, "notes": ["The spectrum is that of independent particles, without local fields or spin–orbit coupling. The free electrons' damping isn't calculated, but taken as 0.1 eV. The transitions between bands are smeared by 0.1 eV, and their lifetimes, which would smooth peaks and dips, are left out.", "A reflectance is a flat surface's at normal incidence, and the colour is that of its mirror reflection in daylight. They and ε are means over polarisations. The film is free-standing and has that mean ε, and the sunlight is AM1.5G. The sphere is far smaller than the wavelength, and a value for a range is a mean over photon energy. The dip is the lowest clear local minimum from 390 to 750 nm, and its place is only rough.", "The lowest plasmon is taken as the first energy at which ε₁ rises through zero with an ε₂ under 2, or under 5 if that zero is sharp. The strongest peak of energy loss can lie far higher."], "values": {"unscreened_plasma_energy_of_free_electrons_eV": 3.12, "least_unscreened_plasma_energy_over_polarisations_eV": 1.87, "polarisation_of_plasmon_and_onset": "across c", "lowest_plasmon_eV": 1.67, "interband_onset_eV": 0.33, "width_of_clear_window_above_plasmon_eV": 1.68, "reflectance_percent": {"450 nm": 11, "550 nm": 5, "633 nm": 2, "650 nm": 2}, "permittivity_at_633_nm": {"ε1": 1.3, "ε2": 0.55}, "dip_in_reflectance": {"wavelength_nm": 630, "reflectance_percent": 2}, "interband_ε2": {"0.5 eV": 36, "0.75 eV": 8.4, "1 eV": 2.8, "1.25 eV": 1.5, "1.5 eV": 0.94, "2 eV": 0.39, "3 eV": 0.15, "5 eV": 3.1}, "colour_CIELAB": {"L*": 26, "a*": -3, "b*": -21, "C*": 21}, "sunlight_absorbed_by_an_opaque_piece_percent": 62, "daylight_through_a_10_nm_film_percent": 95, "width_of_hyperbolic_range_eV": 0.11, "absorption_of_a_small_sphere_in_water_um2_per_um3": {"400 to 700 nm": 2.7, "700 to 1350 nm": 33}, "mean_interband_ε2_from_800_to_2500_nm": 7.4}, "structure": {"cell": {"a": 4.206, "c": 10.838}, "sites": [["Ba", "2d", "1/3", "2/3", 0.3232], ["Y", "1a", 0, 0, 0], ["S", "1b", 0, 0, 0.5], ["S", "2d", "1/3", "2/3", 0.8656]], "relaxed_in": "r²SCAN+rVV10", "starting_structure": "a calculated one from the Open Quantum Materials Database"}, "ground_state": {"method": "r²SCAN+rVV10", "program": "dft", "energy_above_hull_meV_per_atom": 35, "magnetic_order": "none"}, "notes_on_the_results": {"notes": ["The free electrons' plasma energy is 3.12 eV (3.6 across c and 1.9 along c). The plasmon is given for light polarised across c, where the crystal conducts best. With the transitions between bands, the lowest plasmon lies at 1.67 eV, where that polarisation's ε₁ rises through zero and ε₂, with the free electrons' part, is 0.94. By axis, the lowest plasmons are: 1.67 eV across c and 1.79 eV (a zero at 0.25 eV is too damped) along c.", "Up to 8 eV, the mean ε₂ of the transitions between bands has local peaks of 37 at 0.5 eV and 7.5 at 7.0 eV. For light polarised across c, the ε₂ of the transitions between bands first reaches 1 at 0.33 eV. It stays under 1 from the plasmon up to 3.35 eV, which is a clear window of 1.68 eV.", "Between 0.5 and 5 eV, a small sphere of it in water absorbs with its most prominent peak at 1.30 eV, where its cross-section for each volume is 70 μm² per μm³ and ε is −3.1 + 1.5i for the polarisation that absorbs most. The sphere's plasmon needs ε₁ near −3.5 and a small ε₂.", "From 0.3 eV, the lowest energy that is looked at, to 0.41 eV the crystal is hyperbolic: ε₁ is negative for one polarisation and positive for another, and in both larger in size than ε₂. The loss matters least at 0.33 eV, where ε is −97 + 34i across c and 35 + 18i along c. Its upper end is set by the positive ε₁, and just beyond it ε is 55 + 58i along c."]}, "run_times": {"this_property": ["r²SCAN+rVV10 single point with independent-particle optics (6 atoms, 400 k-points, 87 bands, k·p interpolation between the k-points): 71 s on 4 vCPUs (Intel Xeon)."]}}